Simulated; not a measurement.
{"material": "amorphous Sn₅₅Zn₄₅ oxide", "family": "amorphous oxide semiconductors", "design": {"base": "Sn", "second": "Zn", "second_percent": 45, "third": null, "third_percent": 0, "fourth": null, "fourth_percent": 0}, "nominal_atomic_percent": {"O": 60.78, "Sn": 21.57, "Zn": 17.65}, "method": "One cell of this glass, which learned potentials quenched from the melt and DFT then relaxed. One cell's values scatter about the glass's. Springs kept the hot anions from pairing. So fast a quench leaves more disorder than a real glass has, and the composition may really crystallise or unmix. VASP then calculated the cells in r²SCAN+rVV10 at one k-point, without spin. A cell counts as relaxed if no force is over 0.15 eV/Å. A learned potential proposes how the ions follow a strain or a field, and directions in which it slides are pinned. That can leave one cell's modulus a fifth too high. The moduli are Voigt's averages, an upper bound. Neighbours are counted within 1.32 times the cation's usual distance to its three nearest anions, and their means are over the cations. The mean bond length averages each kind of bond's median. The formation energy is from the elements' crystals and molecules, whose runs had their own cutoff and k-meshes, with no correction. The electrons' responses are plain r²SCAN's. The spectrum is of independent electrons on a finer mesh, with the empty bands raised by HSE06's shift. Tauc's line is fitted where α is 30,000 to 200,000 per cm, and no gap is given where it ends well below the cells' lowest transitions. The index is at 633 nm, from ε∞ in a finite field, with that spectrum's dispersion.", "check_against_measurements": {"summary": "Against measurements on dense films and bulk glasses of oxides and oxynitrides, this method's mean error, and its root-mean-square error in a change, were: density 1% low and 5% (45 cases); Young's modulus 18% low and 21% (29 cases); index 1% high and 3% (34 cases); dielectric constant κ 3% low and 37% (76 cases); Tauc gap 13% low and 23% (31 cases, and 1 with no value). Over amorphous materials of all sorts, they were 1% high and 2% for 50 bond lengths, and 1% high and 13% for 53 coordination numbers. No formation energy or thermal conductivity was compared.", "properties": {"density": {"bar": "met", "least_change_taken_as_resolved": "12%"}, "Young's modulus": {"bar": "missed, with an error in a change of 21% (23% among films), against a bar of 11% and 64% for predicting no change", "least_change_taken_as_resolved": "26%"}, "refractive index": {"bar": "missed, with an error in a change of 4.1% among films, against a bar of 3.5% and 19% for predicting no change", "least_change_taken_as_resolved": "7%"}, "dielectric constant κ": {"bar": "missed, with an error in a change of 37% (45% among films), against a bar of 15% and 90% for predicting no change", "least_change_taken_as_resolved": "57%"}, "mean bond length": {"bar": "missed, with an error in a change of 2.7% among films, against a bar of 2% and 22% for predicting no change", "least_change_taken_as_resolved": "4%"}, "mean coordination number": {"bar": "missed, with an error in a change of 13% (15% among films), against a bar of 10% and 69% for predicting no change", "least_change_taken_as_resolved": "17%"}}}, "atoms_in_the_cell": {"O": 62, "Sn": 22, "Zn": 18}, "density_g_per_cm3": 6.319, "youngs_modulus_gpa": 111.848, "mean_coordination": 5.175, "mean_bond_length_angstrom": 2.045, "formation_energy_ev_per_atom": -1.695, "bulk_modulus_gpa": 112.11, "shear_modulus_gpa": 41.931, "failures": [], "structure_from_the_learned_potential": {"cubic_cell_side_angstrom": 10.798, "positions_angstrom": {"O": [[0.329, 5.838, 2.826], [10.425, 2.476, 2.208], [4.407, 8.34, 3.283], [9.276, 6.434, 4.673], [2.339, 10.391, 7.119], [8.019, 4.844, 6.792], [0.945, 6.655, 9.901], [10.389, 3.314, 9.739], [5.073, 2.962, 8.156], [4.87, 0.453, 6.571], [6.05, 4.503, 0.557], [3.803, 3.856, 2.426], [1.34, 4.205, 1.235], [3.103, 0.15, 3.931], [7.083, 4.053, 4.193], [1.047, 4.833, 5.168], [0.551, 8.22, 7.508], [0.107, 0.691, 5.103], [7.312, 7.967, 2.674], [5.468, 5.894, 3.01], [8.741, 6.068, 9.812], [9.708, 9.124, 9.634], [5.198, 2.081, 3.949], [4.275, 0.239, 9.117], [1.964, 2.43, 3.855], [3.648, 9.59, 1.208], [5.495, 7.055, 0.483], [2.211, 2.487, 6.876], [8.732, 10.278, 1.455], [4.692, 1.374, 0.863], [2.122, 1.296, 1.425], [6.74, 9.732, 4.89], [4.656, 4.533, 5.806], [3.541, 8.241, 8.971], [1.46, 9.843, 10.227], [6.457, 9.498, 10.738], [7.462, 3.428, 9.294], [10.562, 7.85, 1.474], [0.804, 9.986, 2.437], [10.537, 0.759, 7.942], [9.748, 3.544, 4.311], [2.637, 5.975, 7.188], [3.994, 8.149, 6.197], [7.519, 0.725, 9.559], [9.428, 9.09, 4.345], [8.095, 1.109, 4.036], [6.178, 10.478, 2.425], [10.456, 5.534, 7.655], [9.928, 3.017, 6.951], [1.542, 8.103, 4.348], [8.419, 4.999, 2.193], [8.353, 10.409, 6.97], [10.38, 0.902, 10.792], [7.712, 2.187, 1.199], [8.503, 7.89, 7.715], [6.759, 7.031, 5.398], [6.107, 8.893, 8.075], [3.723, 5.092, 10.15], [2.127, 1.872, 9.668], [2.818, 6.787, 1.601], [5.701, 6.036, 8.347], [7.294, 2.008, 6.383]], "Sn": [[10.552, 7.623, 3.569], [4.373, 5.49, 1.31], [7.985, 9.902, 3.219], [6.58, 0.614, 0.668], [3.62, 1.836, 2.719], [5.532, 4.341, 9.46], [0.762, 3.936, 3.34], [0.809, 9.997, 8.331], [6.168, 0.843, 5.139], [7.384, 6.086, 3.651], [1.041, 6.219, 1.001], [2.652, 9.23, 2.994], [0.799, 2.479, 0.338], [10.113, 7.133, 8.777], [9.894, 4.804, 5.892], [7.82, 9.621, 8.811], [3.109, 0.277, 10.715], [8.377, 3.002, 2.929], [5.55, 8.634, 1.648], [9.382, 1.218, 6.244], [10.525, 9.814, 0.681], [4.204, 9.619, 7.619]], "Zn": [[2.602, 4.256, 6.252], [4.525, 6.26, 6.706], [8.856, 2.124, 10.298], [4.999, 4.205, 3.937], [2.728, 6.449, 9.06], [8.273, 8.674, 5.907], [5.317, 7.704, 9.503], [7.243, 6.509, 7.288], [6.499, 3.861, 6.138], [5.381, 8.281, 4.875], [1.99, 7.555, 6.226], [2.048, 0.963, 5.58], [6.682, 1.884, 8.233], [3.554, 1.792, 8.06], [0.48, 0.952, 3.237], [7.768, 5.429, 0.468], [9.033, 4.383, 8.63], [0.675, 2.519, 8.151]]}}, "structure_relaxed_by_dft": {"cubic_cell_side_angstrom": 10.79, "positions_angstrom": {"O": [[0.311, 5.821, 2.813], [10.419, 2.481, 2.202], [4.402, 8.325, 3.282], [9.269, 6.422, 4.672], [2.344, 10.396, 7.113], [8.025, 4.838, 6.79], [0.94, 6.666, 9.892], [10.391, 3.321, 9.736], [5.074, 2.966, 8.141], [4.859, 0.468, 6.559], [6.026, 4.484, 0.564], [3.77, 3.853, 2.434], [1.352, 4.203, 1.221], [3.114, 0.135, 3.92], [7.078, 4.051, 4.199], [1.06, 4.843, 5.153], [0.545, 8.222, 7.492], [0.099, 0.681, 5.099], [7.311, 7.958, 2.669], [5.461, 5.887, 3.006], [8.75, 6.064, 9.812], [9.693, 9.113, 9.633], [5.188, 2.082, 3.953], [4.298, 0.242, 9.11], [1.958, 2.411, 3.857], [3.65, 9.577, 1.196], [5.473, 7.041, 0.485], [2.215, 2.484, 6.862], [8.716, 10.272, 1.453], [4.696, 1.374, 0.861], [2.127, 1.29, 1.42], [6.735, 9.728, 4.892], [4.653, 4.537, 5.81], [3.534, 8.257, 8.966], [1.459, 9.837, 10.222], [6.462, 9.475, 10.721], [7.45, 3.437, 9.303], [10.541, 7.845, 1.472], [0.803, 9.972, 2.43], [10.529, 0.765, 7.946], [9.753, 3.527, 4.317], [2.625, 5.972, 7.19], [3.984, 8.148, 6.191], [7.521, 0.729, 9.556], [9.422, 9.078, 4.343], [8.086, 1.11, 4.028], [6.169, 10.466, 2.423], [10.469, 5.536, 7.642], [9.931, 3.019, 6.952], [1.539, 8.082, 4.338], [8.412, 4.989, 2.19], [8.346, 10.404, 6.969], [10.368, 0.904, 0.003], [7.705, 2.18, 1.21], [8.492, 7.882, 7.712], [6.758, 7.027, 5.393], [6.1, 8.891, 8.059], [3.704, 5.088, 10.141], [2.132, 1.869, 9.653], [2.796, 6.787, 1.611], [5.696, 6.038, 8.344], [7.297, 2.005, 6.384]], "Sn": [[10.537, 7.607, 3.563], [4.354, 5.48, 1.317], [7.979, 9.893, 3.22], [6.583, 0.605, 0.666], [3.617, 1.828, 2.716], [5.516, 4.346, 9.452], [0.772, 3.929, 3.337], [0.815, 9.993, 8.324], [6.17, 0.848, 5.136], [7.377, 6.078, 3.645], [1.025, 6.21, 0.992], [2.648, 9.21, 2.98], [0.805, 2.472, 0.338], [10.104, 7.131, 8.763], [9.897, 4.798, 5.886], [7.814, 9.614, 8.803], [3.115, 0.273, 10.697], [8.371, 2.999, 2.936], [5.546, 8.62, 1.648], [9.379, 1.219, 6.25], [10.51, 9.805, 0.677], [4.204, 9.621, 7.607]], "Zn": [[2.603, 4.257, 6.25], [4.509, 6.267, 6.708], [8.848, 2.143, 10.299], [4.983, 4.199, 3.942], [2.721, 6.464, 9.058], [8.267, 8.661, 5.906], [5.316, 7.708, 9.498], [7.234, 6.499, 7.276], [6.492, 3.863, 6.153], [5.377, 8.274, 4.876], [1.982, 7.549, 6.216], [2.044, 0.964, 5.56], [6.688, 1.889, 8.234], [3.568, 1.784, 8.029], [0.466, 0.943, 3.231], [7.757, 5.4, 0.455], [9.033, 4.372, 8.615], [0.693, 2.528, 8.147]]}}, "run_times": ["melt and quench on the learned potential PET-MAD-S 1.6, 6 runs (102 atoms): 6,134 to 10,023 s each on 4 vCPUs (AMD EPYC, Intel Xeon).", "r²SCAN+rVV10 relaxation in VASP, 6 runs (102 atoms): 880 to 1,685 s each on 16 vCPUs (AMD EPYC).", "r²SCAN response to a field in VASP, 4 runs (102 atoms): 1,778 to 3,283 s each on 16 vCPUs (AMD EPYC, Intel Xeon).", "r²SCAN+rVV10 force constants in VASP, 4 runs (102 atoms): 1,636 to 2,735 s each on 16 vCPUs (AMD EPYC, Intel Xeon).", "r²SCAN+rVV10 elastic constants in VASP, 6 runs (102 atoms): 2,613 to 3,993 s each on 16 vCPUs (AMD EPYC, Intel Xeon).", "HSE06 levels in VASP, 4 runs (102 atoms): 275 to 459 s each on 16 vCPUs (AMD EPYC, Intel Xeon).", "r²SCAN optical spectrum in VASP, 4 runs (102 atoms): 1,607 to 1,860 s each on 16 vCPUs (AMD EPYC, Intel Xeon)."]}